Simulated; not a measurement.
{"material": "amorphous Si₅₉Zn₂₃Y₁₁Na₇ oxide", "family": "silicate glasses and oxynitrides", "design": {"base": "Si", "second": "Zn", "second_percent": 23, "third": "Y", "third_percent": 11, "fourth": "Na", "fourth_percent": 7, "nitrogen": 0}, "nominal_atomic_percent": {"Na": 2.68, "O": 61.69, "Si": 22.61, "Y": 4.21, "Zn": 8.81}, "method": "One cell of this glass, which learned potentials quenched from the melt and DFT then relaxed. One cell's values scatter about the glass's. Springs kept the hot anions from pairing. So fast a quench leaves more disorder than a real glass has, and the composition may really crystallise or unmix. VASP then calculated the cells in r²SCAN+rVV10 at one k-point, without spin. A cell counts as relaxed if no force is over 0.15 eV/Å. A learned potential proposes how the ions follow a strain or a field, and directions in which it slides are pinned. That can leave one cell's modulus a fifth too high. The moduli are Voigt's averages, an upper bound. Neighbours are counted within 1.32 times the cation's usual distance to its three nearest anions, and their means are over the cations. The mean bond length averages each kind of bond's median. The formation energy is from the elements' crystals and molecules, whose runs had their own cutoff and k-meshes, with no correction. The electrons' responses are plain r²SCAN's. The spectrum is of independent electrons on a finer mesh, with the empty bands raised by HSE06's shift. Tauc's line is fitted where α is 30,000 to 200,000 per cm, and no gap is given where it ends well below the cells' lowest transitions. The index is at 633 nm, from ε∞ in a finite field, with that spectrum's dispersion.", "check_against_measurements": {"summary": "Against measurements on dense films and bulk glasses of oxides and oxynitrides, this method's mean error, and its root-mean-square error in a change, were: density 1% low and 5% (45 cases); Young's modulus 18% low and 21% (29 cases); index 1% high and 3% (34 cases); dielectric constant κ 3% low and 37% (76 cases); Tauc gap 13% low and 23% (31 cases, and 1 with no value). Over amorphous materials of all sorts, they were 1% high and 2% for 50 bond lengths, and 1% high and 13% for 53 coordination numbers. No formation energy or thermal conductivity was compared.", "properties": {"density": {"bar": "met", "least_change_taken_as_resolved": "12%"}, "Young's modulus": {"bar": "missed, with an error in a change of 21% (23% among films), against a bar of 11% and 64% for predicting no change", "least_change_taken_as_resolved": "26%"}, "refractive index": {"bar": "missed, with an error in a change of 4.1% among films, against a bar of 3.5% and 19% for predicting no change", "least_change_taken_as_resolved": "7%"}, "dielectric constant κ": {"bar": "missed, with an error in a change of 37% (45% among films), against a bar of 15% and 90% for predicting no change", "least_change_taken_as_resolved": "57%"}, "Tauc gap": {"bar": "missed, with an error in a change of 23%, against a bar of 9% and 39% for predicting no change", "least_change_taken_as_resolved": "26%"}, "mean bond length": {"bar": "missed, with an error in a change of 2.7% among films, against a bar of 2% and 22% for predicting no change", "least_change_taken_as_resolved": "4%"}, "mean coordination number": {"bar": "missed, with an error in a change of 13% (15% among films), against a bar of 10% and 69% for predicting no change", "least_change_taken_as_resolved": "17%"}}}, "atoms_in_the_cell": {"Na": 3, "O": 61, "Si": 23, "Y": 3, "Zn": 9}, "density_g_per_cm3": 3.087, "youngs_modulus_gpa": 70.087, "mean_coordination": 4.316, "mean_bond_length_angstrom": 1.874, "formation_energy_ev_per_atom": -2.749, "static_dielectric_constant": 6.435, "refractive_index": 1.591, "tauc_gap_ev": 5.071, "bulk_modulus_gpa": 45.839, "shear_modulus_gpa": 28.143, "electronic_dielectric_constant": 2.491, "hse06_gap_between_levels_at_gamma_ev": 4.815, "failures": [], "structure_from_the_learned_potential": {"cubic_cell_side_angstrom": 11.204, "positions_angstrom": {"Na": [[10.101, 8.512, 7.296], [9.069, 2.184, 6.698], [9.265, 3.292, 10.359]], "O": [[4.253, 2.872, 0.054], [10.55, 2.047, 4.987], [6.288, 6.651, 7.485], [0.082, 0.09, 10.679], [6.696, 1.794, 10.942], [0.967, 5.891, 10.608], [0.529, 7.385, 5.74], [2.571, 7.636, 4.06], [2.086, 4.078, 0.992], [7.968, 8.083, 2.956], [7.743, 8.279, 5.851], [6.248, 10.654, 4.607], [0.083, 0.362, 2.17], [0.473, 3.332, 10.234], [6.832, 5.957, 4.984], [9.228, 8.44, 9.804], [5.132, 8.944, 2.81], [10.319, 9.223, 1.568], [9.304, 5.697, 2.935], [8.613, 0.031, 3.591], [5.41, 10.828, 0.372], [3.629, 2.57, 2.501], [10.67, 4.649, 1.031], [7.104, 1.899, 4.812], [3.346, 9.557, 9.6], [8.756, 6.075, 6.865], [3.59, 0.073, 7.256], [9.205, 3.001, 2.386], [4.386, 7.115, 9.035], [9.896, 3.956, 8.03], [8.135, 10.844, 0.651], [1.635, 10.032, 1.284], [5.78, 3.87, 3.77], [1.878, 7.697, 9.106], [1.978, 5.197, 8.218], [0.178, 4.102, 3.495], [1.872, 2.185, 4.376], [4.665, 1.208, 9.31], [4.612, 6.243, 3.548], [10.599, 1.345, 8.37], [10.911, 6.436, 8.265], [5.903, 9.274, 8.386], [5.685, 3.73, 9.277], [6.453, 0.854, 2.347], [2.14, 1.435, 0.668], [2.212, 9.426, 5.926], [1.887, 1.015, 8.968], [0.41, 10.047, 8.33], [3.372, 7.502, 0.251], [4.481, 1.879, 4.904], [3.184, 2.81, 7.768], [3.446, 5.914, 5.942], [4.81, 8.18, 5.416], [0.879, 3.964, 6.02], [6.79, 5.835, 2.298], [8.774, 5.781, 9.548], [5.773, 3.635, 6.429], [8.565, 6.91, 0.681], [0.591, 9.322, 3.812], [6.783, 7.39, 10.019], [3.353, 0.112, 3.49]], "Si": [[5.79, 2.877, 5.056], [7.424, 6.793, 6.266], [3.277, 7.972, 9.951], [6.754, 0.485, 0.75], [5.896, 7.713, 8.694], [5.384, 2.48, 10.176], [3.369, 1.3, 8.255], [1.053, 0.299, 0.792], [0.38, 0.277, 8.996], [8.206, 6.66, 2.225], [10.091, 4.324, 2.512], [1.118, 6.275, 9.059], [8.369, 7.178, 10.31], [9.555, 5.494, 8.143], [1.414, 8.427, 4.929], [0.537, 3.081, 4.718], [3.881, 7.003, 4.833], [0.361, 9.865, 2.342], [0.765, 4.455, 0.112], [7.109, 0.57, 3.857], [3.012, 2.775, 1.039], [6.045, 5.44, 3.67], [3.282, 1.71, 3.809]], "Y": [[4.447, 4.728, 7.735], [0.813, 3.108, 8.116], [4.22, 10.317, 5.402]], "Zn": [[9.868, 1.482, 3.285], [4.525, 10.575, 2.105], [6.577, 8.677, 4.311], [5.088, 10.404, 9.673], [9.691, 9.815, 10.966], [8.589, 9.749, 2.329], [2.236, 9.647, 7.883], [4.274, 7.672, 1.816], [1.455, 5.775, 6.186]]}}, "structure_relaxed_by_dft": {"cubic_cell_side_angstrom": 11.105, "positions_angstrom": {"Na": [[9.943, 8.525, 7.18], [8.822, 2.312, 6.653], [9.338, 2.851, 10.185]], "O": [[4.368, 2.948, 0.295], [10.414, 2.018, 5.069], [6.187, 6.616, 7.335], [0.115, 0.116, 10.628], [6.702, 1.801, 10.84], [0.774, 5.83, 10.558], [0.512, 7.405, 5.726], [2.529, 7.56, 3.988], [2.087, 4.093, 1.037], [8.063, 7.917, 2.982], [7.71, 8.213, 5.827], [6.204, 10.492, 4.534], [0.165, 0.41, 2.182], [0.71, 3.239, 10.067], [6.765, 5.93, 4.817], [9.123, 8.518, 9.624], [5.402, 8.731, 2.518], [10.32, 9.142, 1.576], [9.303, 5.582, 2.695], [8.572, 11.049, 3.588], [5.401, 10.723, 0.354], [3.494, 2.512, 2.65], [10.493, 4.201, 0.892], [7.082, 1.823, 4.846], [3.277, 9.48, 9.616], [8.625, 5.86, 6.674], [3.545, 0.134, 7.324], [8.964, 2.863, 2.496], [4.253, 7.101, 8.827], [9.751, 3.952, 8.106], [8.129, 10.765, 0.658], [1.723, 9.969, 1.304], [5.781, 3.758, 3.71], [1.742, 7.674, 9.097], [1.847, 5.226, 8.142], [0.185, 3.864, 3.354], [1.833, 2.001, 4.531], [4.544, 1.307, 9.363], [4.533, 6.085, 3.387], [10.346, 1.385, 8.414], [10.668, 6.459, 8.216], [5.516, 9.312, 7.924], [5.604, 3.781, 9.251], [6.421, 0.846, 2.344], [2.229, 1.457, 0.631], [2.361, 9.277, 5.966], [1.784, 1.078, 8.861], [0.336, 10.017, 8.242], [3.344, 7.257, 0.208], [4.467, 1.863, 5.003], [3.132, 2.878, 7.708], [3.427, 5.817, 5.832], [4.844, 8.013, 5.217], [0.832, 4.009, 5.902], [6.751, 5.734, 2.168], [8.407, 5.918, 9.32], [5.835, 3.665, 6.394], [8.349, 7.013, 0.564], [0.659, 9.371, 3.867], [6.605, 7.743, 9.757], [3.443, 11.092, 3.622]], "Si": [[5.786, 2.837, 5.054], [7.353, 6.705, 6.131], [3.187, 7.879, 9.87], [6.73, 0.484, 0.746], [5.705, 7.776, 8.399], [5.36, 2.547, 10.192], [3.295, 1.391, 8.26], [1.138, 0.334, 0.803], [0.301, 0.333, 8.942], [8.167, 6.573, 2.102], [9.953, 4.109, 2.422], [0.964, 6.262, 9.016], [8.156, 7.325, 10.099], [9.344, 5.481, 8.071], [1.466, 8.404, 4.927], [0.531, 2.992, 4.695], [3.844, 6.873, 4.682], [0.441, 9.812, 2.362], [0.778, 4.339, 0.091], [7.085, 0.529, 3.838], [3.035, 2.796, 1.15], [5.995, 5.327, 3.532], [3.262, 1.571, 3.936]], "Y": [[4.425, 4.731, 7.661], [0.747, 3.111, 7.958], [4.45, 10.101, 5.755]], "Zn": [[9.818, 1.391, 3.345], [4.58, 10.39, 2.223], [6.585, 8.532, 4.173], [4.98, 10.374, 9.573], [9.688, 9.765, 10.881], [8.534, 9.598, 2.279], [2.163, 9.593, 7.881], [4.42, 7.471, 1.651], [1.438, 5.794, 6.149]]}}, "run_times": ["melt and quench on the learned potential PET-MAD-S 1.6 (with VASP's single points, to correct its pressure), 6 runs (99 to 104 atoms): 3,799 to 11,178 s each on 4 vCPUs (AMD EPYC, Intel Xeon).", "r²SCAN+rVV10 relaxation in VASP, 6 runs (99 to 104 atoms): 530 to 2,215 s each on 16 vCPUs (AMD EPYC, Intel Xeon).", "r²SCAN response to a field in VASP, 4 runs (99 to 101 atoms): 1,689 to 2,346 s each on 16 vCPUs (AMD EPYC, Intel Xeon).", "r²SCAN+rVV10 force constants in VASP, 4 runs (99 to 101 atoms): 1,335 to 1,769 s each on 16 vCPUs (AMD EPYC).", "r²SCAN+rVV10 elastic constants in VASP, 6 runs (99 to 104 atoms): 1,682 to 2,975 s each on 16 vCPUs (AMD EPYC, Intel Xeon).", "HSE06 levels in VASP, 4 runs (99 to 101 atoms): 178 to 464 s each on 16 vCPUs (AMD EPYC).", "r²SCAN optical spectrum in VASP, 4 runs (99 to 101 atoms): 483 to 1,091 s each on 16 vCPUs (AMD EPYC, Intel Xeon).", "r²SCAN response to a field in VASP (again, by damped steps, as the Born charges had missed their sum rule) (101 atoms): 1,576 s on 16 vCPUs (Intel Xeon)."]}